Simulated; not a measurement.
{"formula": "WC", "space_group": "P-6m2", "property": "sound speeds, the Debye temperature, and rough estimates of the thermal conductivity", "method": {"name": "Christoffel's equation for sound, starting from the crystal as relaxed in revPBE+D3", "program": "dft", "run_in": "revPBE+D3", "by_quantity": ["Debye temperature, longitudinal speed of sound, transverse speed of sound: revPBE+D3, from the elastic constants"], "in_general": "The elastic constants, from strained cells in the ground state's own method, give the speeds and the Debye temperature. Cahill's model gives the conductivity of a glass, and Slack's formula a rough one for the crystal, with no scattering calculated and the anharmonicity guessed from Poisson's ratio. In our test on 51 measured crystals, with r²SCAN's elastic constants, Slack's was typically off by a factor of 2.6, either way. The ground state's own program gives the stresses. Our own scripts fit the elastic constants to them, and apply the published formulas."}, "values": {"longitudinal_sound_speed_of_a_polycrystal_in_km/s": 7.14, "shear_sound_speed_of_a_polycrystal_in_km/s": 4.36, "Debye_mean_of_the_sound_speeds_in_km/s": 4.8, "highest_sound_speed_in_any_direction_in_km/s": 7.91, "lowest_sound_speed_in_any_direction_in_km/s": 3.96, "acoustic_impedance_of_a_polycrystal_in_MRayl": 113.4, "Debye_temperature_from_the_elastic_constants_in_K": 658, "least_lattice_thermal_conductivity_at_300_K_by_Cahill's_model_in_W/(m_K)": 1.45, "lattice_thermal_conductivity_at_300_K_by_Slack's_formula_in_W/(m_K)": null}, "structure": {"cell": {"a": 2.893, "c": 2.827}, "sites": [["W", "1a", 0, 0, 0], ["C", "1d", "1/3", "2/3", 0.5]], "relaxed_in": "revPBE+D3", "starting_structure": "a measured one from the Crystallography Open Database"}, "notes_on_the_results": {"notes": ["Sound, from the elastic constants by the DFT code's revPBE+D3: in a polycrystal 7.14 km/s lengthwise and 4.36 in shear, from a bulk modulus of 408 GPa, a shear modulus of 302 GPa and a density of 15.88 g/cm³. Its acoustic impedance is 113.4 MRayl.", "The three waves' speeds in km/s are 6.84, 4.54 and 3.96 along a; 7.91, 4.54 and 4.54 along c. Over all directions they range from 3.96 to 7.91.", "Debye temperature: 658 K, from a mean speed of 4.80 km/s, which is over the single crystal's directions and weights the slowest waves most.", "Cahill's model gives 1.45 W/(m K) at 300 K for the conductivity that its lattice would have as a glass, which is roughly the least that it could have.", "In revPBE+D3 it is a metal, whose electrons carry and scatter heat, so Slack's estimate is left out."]}, "run_times": {"this_calculation": ["revPBE+D3 relaxation in a fixed cell for the elastic constants, 2 runs (2 atoms, 22,736 k-points, 1 step): 18 to 21 s each on 4 vCPUs (Intel Xeon).", "revPBE+D3 relaxation in a fixed cell for the elastic constants, 2 runs (2 atoms, 22,736 k-points, 3 steps): 68 to 75 s each on 16 vCPUs (Intel Xeon).", "Together these used 41 vCPU-minutes."]}}